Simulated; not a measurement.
{"formula": "Ba2CdZnO2Te2", "space_group": "P3m1", "property": "Bader charges", "method": {"name": "r²SCAN+rVV10, with Bader's analysis of the density", "program": "our DFT code", "known_error": "In our tests on over 100 crystals, our DFT code's and VASP's mean charges of an element differed by 0.01 e in the median, and by about 0.3 e at most, in perchlorates, where our DFT code's match a calculation with all the electrons."}, "notes": ["Sites are numbered by element in the order of the structure's list, and are given only where an element's atoms differ by 0.05 e or more.", "A Bader charge is not an oxidation state: in a salt it's usually smaller, and in an alloy it also counts how the atoms share the space.", "Our own script averages the atoms' charges, and gives any maximum of the density on a bond between two like atoms of a non-metal or metalloid to those atoms.", "The values leave out spin–orbit coupling.", "The remaining notes are on the crystal's structure and ground state.", "The gap of an oxide of Zn, Cd, In or tetravalent Sn in r²SCAN+rVV10 is often half the real one.", "With spin–orbit coupling a gap in r²SCAN+rVV10 is usually too narrow, so it needn't be nearer the real one than the gap without."], "structure": {"cell": {"a": 4.364, "c": 12.924}, "sites": [["Ba", "1a", 0, 0, 0], ["Ba", "1b", "1/3", "2/3", 0.4855], ["Cd", "1c", "2/3", "1/3", 0.6978], ["Zn", "1c", "2/3", "1/3", 0.1976], ["O", "1c", "2/3", "1/3", 0.0516], ["O", "1c", "2/3", "1/3", 0.5338], ["Te", "1a", 0, 0, 0.2763], ["Te", "1b", "1/3", "2/3", 0.792]], "relaxed_in": "r²SCAN+rVV10", "starting_structure": "a calculated one from the Open Quantum Materials Database"}, "values": {"mean_charges_e": {"Ba": 1.5, "Cd": 0.71, "Zn": 0.78, "O": -1.36, "Te": -0.88}, "charges_of_unlike_sites_e": {"Te1": -0.91, "Te2": -0.85}, "mean_basin_volumes_Å3": {"Ba": 27.4, "Cd": 21.8, "Zn": 15.7, "O": 18.6, "Te": 41.8}}, "ground_state": {"method": "r²SCAN+rVV10", "program": "our DFT code", "energy_above_hull_meV_per_atom": 21, "magnetic_order": "none"}, "run_times": {"this_property": ["Our DFT code, r²SCAN+rVV10 single point with Bader charges (8 atoms, 225 k-points): 31 s on 4 vCPUs (Intel Xeon)."]}}